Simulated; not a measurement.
{"step": "SiH2CH3* → CH3* + SiH2*", "face": "tetragonal MoSi₂(110)", "about": "Part of a network of reactions for the thermal atomic layer deposition of MoSi2 on itself. The slab was cut from the crystal at rev-vdW-DF2's lattice (a = 3.215, c = 7.867 Å), and is 6.8 Å thick, with its lowest 50% of atoms held and Mo and Si outermost. In rev-vdW-DF2 its surface energy is 8% above that of the lowest face that was tried, (112), at chemical potentials midway between those of the film's equilibria with its two neighbouring solids. In rev-vdW-DF2's tests of this slab with Cl, CO and an adatom, a finer k-mesh than the energies' moved an energy of adsorption by up to 0.005 eV (0.2%), a wider cell (where the site was the same) by 0.007 eV (0.3%), and more held layers by 0.04 eV (2.1%), where the percentages are of those energies' mean size. The film is taken to be this form of the crystal, though it may grow in another, or be amorphous.", "method": "Plane-wave PAW DFT in our DFT code. rev-vdW-DF2 made the structures and vibrations, from starts that learned potentials proposed, and r²SCAN+rVV10, optB88-vdW and RPBE are single points on those structures. optB88-vdW is close kin to rev-vdW-DF2, so their agreement shows little, and RPBE has no dispersion, so it binds large fragments too weakly. A star marks what is adsorbed. Each fragment is alone in its cell on a clean face, where a film that grows is crowded and rough. Energies are electronic, with no zero-point energy unless they say so. The slab is Mo28Si56, with its lowest 42 atoms held, in a cell of 1.25 nm² by 25 Å, with a dipole correction. Its k-mesh is 2×2 shifted for structures and 3×3 for energies, which are extrapolated from a Gaussian smearing of 0.2 eV. Each energy had a search for lower electronic states. rev-vdW-DF2's also tested for a magnet, and the other methods have spin only where it found one. Wavenumbers are with the slab held still, so by the reduced mass the stretch of a bond to one of its atoms is too low, by up to about half where that atom is much the lighter. Reactants and products are each at their lowest found, and apart, from runs that aren't among those timed here. Atoms count as bonded within 1.22 times the sum of their covalent radii plus 0.1 Å, and hollows of different stacking aren't told apart.", "search": "The learned potential PET-MAD began 18 scans and 40 guesses with the bonds half made, and refined the lowest, which it also tried at 24 other places. Another learned potential climbed from 32 copies of the lowest tops. DFT tried 2 of the lowest paths, and a lower one may exist. Moves between sites and conformers are taken to be faster than the step. One calculator jumped between all these structures, which is the likely cause of any warning on its trajectory's energy.", "known_errors": ["Against 15 barriers of small molecules on Ru, Rh, Ir and NiAl, derived from measurements (three are those of functionals that match molecular beams, one of them RPBE), the mean absolute error was 0.41 eV (46% of the mean size) in rev-vdW-DF2, 0.50 (55%) in r²SCAN+rVV10, 0.35 (39%) in optB88-vdW and 0.16 (18%) in RPBE. On average rev-vdW-DF2 put the 7 from the gas 0.56 eV (77%) too low, the 5 splittings on the surface 0.29 eV (31%) too low and the 3 recombinations 0.28 eV (22%) too high. In rev-vdW-DF2, 29 differences between them of over 0.2 eV (0.87 on average) were 58% off, and 86% had the right sign. So rev-vdW-DF2 missed our pass mark (0.2 eV and 25%, with differences under 50% off and 85% right in sign). RPBE met it. Trends between faces are barely tested. No measured case had a halogen, a precursor or a large ligand, or was on Mo or a silicide.", "A random 162 steps were searched again on PET-MAD alone, about three times as hard and from another seed. In rev-vdW-DF2 its top was over 0.1 eV lower (about 14% of a typical barrier) in 24, and that much higher in 11. Only 10 of the lower ones were converged saddles that lead to the products, and those were at most 0.5 eV lower.", "As a test of the program alone, VASP made r²SCAN+rVV10 single points on the same structures for 1099 steps of smaller fragments without spin. Its barriers differed from our DFT code's by a mean 0.004 eV (0.6% of their mean size), and by at most 0.03."], "outcome": "The top is a saddle that was converged on DFT's forces, with a negative curvature along its mode. DFT relaxations from its two sides gave the structures before and after it. Those could stop at 0.05 eV/Å, so either may be a shelf and no true minimum.", "top_above_the_reactants_eV": {"rev-vdW-DF2": 1.1, "r²SCAN+rVV10": 1.13, "optB88-vdW": 1.15, "RPBE": 1.23, "range": "0.13 eV, 11% of their mean size (0.05 eV without RPBE)"}, "reaction_energy_eV": {"rev-vdW-DF2": 0.2, "r²SCAN+rVV10": 0.14, "optB88-vdW": 0.27, "RPBE": 0.42, "range": "0.28 eV, 109% of their mean size (0.13 eV without RPBE)", "signs": "agree"}, "rates": {"about": "By transition-state theory, at kT/h over the highest in free energy of the top and the two sides, with no tunnelling, diffusion or count of equivalent paths. Where two fragments meet, a constant is per site, and is to be multiplied by both coverages. The adsorbate's atoms vibrate harmonically on a rigid slab, with imaginary modes and those under 50 cm⁻¹ raised to that, which understates the entropy of what is loosely bound.", "°C": [200, 300, 400], "forward": {"rev-vdW-DF2_zero_point_change_to_the_top_eV": -0.04, "rev-vdW-DF2_prefactor_over_the_top_at_300_°C_per_s": "5.1e+12", "log10_rate_constant_per_s": {"rev-vdW-DF2": [1.4, 3.4, 4.8], "r²SCAN+rVV10": [1.1, 3.2, 4.6], "optB88-vdW": [0.9, 3.0, 4.5], "RPBE": [0.0, 2.3, 3.9], "range": [1.4, 1.1, 0.9], "range_without_RPBE": [0.5, 0.4, 0.3]}}, "backward": {"rev-vdW-DF2_zero_point_change_to_the_top_eV": 0.02, "rev-vdW-DF2_prefactor_over_the_top_at_300_°C_per_s": "3.9e+13", "log10_rate_constant_per_s": {"rev-vdW-DF2": [3.8, 5.5, 6.8], "r²SCAN+rVV10": [2.8, 4.7, 6.1], "optB88-vdW": [4.0, 5.7, 6.9], "RPBE": [4.7, 6.3, 7.4], "range": [1.9, 1.6, 1.3], "range_without_RPBE": [1.2, 1.0, 0.8]}}}, "in_rev-vdW-DF2": {"apart": {"SiH2CH3*": "Si to 1 Mo and 1 Si; H to 1 Mo", "CH3*": "C to 1 Mo and 1 Si; H to 1 Mo", "SiH2*": "Si to 1 Mo and 2 Si; H to 1 Mo"}, "along_the_path": {"before": {"eV_against_the_top_on_the_structures_mesh": -0.43, "parting_C1–Si5_Å": 1.91, "bonded": "C to 1 Mo; H to 1 Mo; Si to 1 Mo and 2 Si"}, "top": {"eV_against_the_top_on_the_structures_mesh": 0.0, "parting_C1–Si5_Å": 2.46, "bonded": "C to 1 Mo; Si to 2 Mo and 2 Si"}, "after": {"eV_against_the_top_on_the_structures_mesh": -0.35, "parting_C1–Si5_Å": 3.68, "bonded": "C to 1 Mo; Si to 1 Mo and 2 Si"}}, "at_the_top": {"bonds_to_the_slab_Å": {"C1–Mo(s)": [2.4], "Si5–Si(s)": [2.42, 2.44], "Si5–Mo(s)": [2.63, 3.14]}, "own_bonds_Å": {"C1–H2": 1.1, "C1–H3": 1.1, "C1–H4": 1.1, "Si5–H6": 1.51, "Si5–H7": 1.51}, "bader_charge_e": -0.35, "bader_charges_e": {"C1": -0.38, "H2": -0.01, "H3": 0.0, "H4": -0.0, "Si5": 1.28, "H6": -0.62, "H7": -0.62}, "work_function_eV": {"clean": 4.45, "with_it": 4.57}, "d_band_centre_of_the_bonded_atoms_when_clean_eV": -0.11, "largest_move_of_a_slab_atom_Å": 0.19, "wavenumbers_cm-1": "176i 82 120 149 169 309 348 409 545 625 667 703 900 1179 1383 1422 2023 2046 2899 2964 3011", "structure_Å": "C1 0.00 0.00 2.38; H2 0.70 0.43 3.12; H3 0.19 -1.08 2.43; H4 -1.02 0.18 2.75; Si5 0.51 2.34 1.83; H6 -0.60 2.71 2.78; H7 1.76 2.40 2.67; Mo(s) 0.16 0.46 0.03; Si(s) 1.95 2.39 -0.13; Si(s) -0.81 2.92 -0.11; Mo(s) 0.98 4.79 -0.08"}}, "run_times": ["a search for a fragment's poses with the learned potential PET-MAD (91 atoms): 222 s on 16 vCPUs (AMD EPYC).", "a search for a step's saddles with the learned potential PET-MAD (91 atoms): 1,286 s on 16 vCPUs (AMD EPYC).", "rev-vdW-DF2 search for a saddle and its ends in our DFT code, with the learned potential PET-MAD choosing the steps, 2 runs (91 atoms): 509 to 648 s each on 16 vCPUs (AMD EPYC, Intel Xeon).", "rev-vdW-DF2 relaxation of a slab in our DFT code (84 atoms): 23 s on 16 vCPUs (AMD EPYC).", "rev-vdW-DF2 single point on a slab in our DFT code, with a search for lower electronic states, 3 runs (84 to 91 atoms): 23 to 313 s each on 16 vCPUs (AMD EPYC).", "r²SCAN+rVV10 single point on a slab in our DFT code, with a search for lower electronic states, 2 runs (84 to 91 atoms): 89 to 280 s each on 16 vCPUs (AMD EPYC, Intel Xeon).", "optB88-vdW single point on a slab in our DFT code, with a search for lower electronic states, 2 runs (84 to 91 atoms): 34 to 64 s each on 16 vCPUs (AMD EPYC, Intel Xeon).", "RPBE single point on a slab in our DFT code, with a search for lower electronic states, 2 runs (84 to 91 atoms): 34 to 37 s each on 16 vCPUs (AMD EPYC).", "searches for saddles and their ends with a learned potential, and not DFT (91 atoms): 25 s on one shared H100.", "rev-vdW-DF2 force constants of an adsorbate by finite differences in our DFT code, 2 runs (91 atoms): 377 to 385 s each on 16 vCPUs (AMD EPYC, Intel Xeon)."]}